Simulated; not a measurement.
{"material": "amorphous SiO₂/largely crystalline HfO₂ with an oxide layer of 50% Sm and 50% Ti", "family": "dipole layers between amorphous silica and largely crystalline hafnia", "design": {"dopant": "Ti", "codopant": "Sm", "share": 50}, "added_cations_1e14_per_cm2": {"Sm": 3.63, "Ti": 3.63}, "method": "Learned potentials made this structure. NEP89 quenched the two films, and PET-MAD relaxed them, and then, with every mass set to 25 u, melted the middle of the stack at 5000 K, held it at 3200 K for 4.5 ps, cooled it to 1400 K in 9 ps and then to 100 K, and relaxed it. r²SCAN in our DFT code at 500 eV (PAW, Γ point, dipole correction) then relaxed it for up to 12 steps, towards 0.12 eV/Å. Atoms tagged 0 stayed where the potentials put them, and those tagged 2 moved as one body. The undoped stacks' and crystalline oxides' values were calculated beforehand in our DFT code, with the same PAW files. A threshold shift is the vacuum step of a blank, which is the same stack with a layer of HfO₂, less this stack's. The learned potential is poor for open 4f shells, so it melted Y in place of Sm, and only the DFT relaxation tells the two apart. There Sm is trivalent, with its 4f electrons held in the core, so their levels are left out of the gap.", "check_against_measurements": "This method missed its check: for six elements, differences between mean shifts were 0.32 V off, where 0.25 was allowed and predicting no change gives 0.44. That supports a large change's direction, and not its size. The other quantities are unchecked. No measured shift was compared for Sm. Measured with Ti alone, in other stacks: about +0.25 V for 1 nm of its oxide (Maeng et al., Applied Physics Letters 96, 082905, 2010).", "limits": "There is no silicon channel, gate metal or fixed charge, and the layer was put at the interface by hand. The potentials have no explicit long-range electrostatics. PET-MAD's energies favour large dipoles more than r²SCAN's do, so it probably exaggerates differences between layers. The slab's free faces can set its gap. The melt's height is fixed by an assumed volume for each oxide, which the added thickness mostly repeats.", "note": "This is one small glass. Its step scatters from glass to glass by 0.6 to 1.2 V, depending on the layer, so only the mean of many is a prediction. A state's shares are as our DFT code divides it among the atoms, and another division would give other shares.", "caution": "Some of these results are doubtful; see the notes after them.", "zero_of_the_shifts": "The blank only adds HfO₂ to HfO₂, which should shift nothing, yet its vacuum step lies 0.26 ± 0.05 V from that of the stack with no layer, for an unknown cause. So the zero of these shifts is unsure by about that much, and those from the blank were mostly more negative than the measured ones. This layer's mean shift is negative from the blank and positive from the stack with no layer, so the calculation doesn't show which way it moves a threshold.", "threshold_shift_of_all_cells_V": {"mean": -0.202, "standard_error": 0.065, "cells": 126, "mean_from_the_stack_with_no_layer": 0.062}, "r2SCAN": {"vacuum_step_hafnia_less_silica_eV": -0.902, "slab_gap_eV": 3.561, "highest_filled_state_shares": {"O": 0.95, "Si": 0.01, "Hf": 0.02, "Ti": 0.01, "Sm": 0.01}, "lowest_empty_state_shares": {"O": 0.2, "Si": 0.0, "Hf": 0.02, "Ti": 0.77, "Sm": 0.0}, "threshold_shift_V": -0.52, "largest_force_left_eV_per_angstrom": 0.072, "dopants": {"Sm": {"effective_coordination_number": 5.53, "oxygen_bond_angstrom": 2.298, "share_of_its_oxygens_on_Si": 0.21, "share_of_its_oxygens_on_Hf": 0.71}, "Ti": {"effective_coordination_number": 4.28, "oxygen_bond_angstrom": 1.868, "share_of_its_oxygens_on_Si": 0.44, "share_of_its_oxygens_on_Hf": 0.5}}, "Si_O_Si_bridges": 39, "oxygens_on_one_Si": 18, "O_O_bonds": 0}, "structure_from_the_learned_potentials": {"cell_angstrom": [10.5, 10.5, 29.0], "elements": "O O Si O O O O O O Si Si O Si Si Si O O O Si O O O Si O O O Si Si O O Si O O O Si O Si O O Si O O O O O Si O Si O Si Si O O Si Si Si O O O O O Si O O O O Si Si O O O O Hf Hf O Hf O O Hf O Hf O O Hf Hf O Hf O Hf O O O O O O Hf O O O O O Hf O Hf O O Hf Hf O O Hf O O O O O O O O O Hf O O O O Hf O O Hf Hf Hf O O Hf O Hf Hf O O O O O Hf O Ti Ti O Sm O O Sm O O Sm O Ti O O Ti O O O Sm O O O", "tags": "1000010001111101010001000001111010010001110111011001110010010001001010101112121211112221212222111111221111212121222121221211221211112222222211221111111111111111111111", "positions_angstrom": [[5.548, 4.519, 10.104], [2.27, 1.735, 8.31], [4.449, 5.534, 6.112], [8.019, 7.15, 5.12], [8.524, 3.012, 6.344], [0.089, 7.08, 10.537], [5.318, 6.712, 5.371], [0.569, 9.319, 8.56], [6.514, 10.289, 7.61], [2.936, 1.769, 9.817], [4.777, 6.903, 13.66], [5.625, 8.992, 9.563], [2.085, 10.234, 11.805], [0.135, 7.814, 12.017], [6.81, 8.898, 8.427], [9.723, 2.185, 10.766], [5.598, 1.404, 5.747], [8.312, 9.132, 9.105], [6.651, 0.181, 6.012], [6.735, 7.722, 7.317], [9.37, 0.597, 7.763], [3.581, 7.95, 14.027], [8.494, 4.187, 7.457], [1.124, 5.967, 8.235], [9.398, 8.479, 6.81], [2.342, 7.92, 7.088], [1.857, 1.486, 6.722], [9.63, 3.646, 10.146], [1.893, 0.934, 10.741], [3.48, 9.444, 11.3], [5.845, 3.062, 13.743], [7.057, 4.287, 8.157], [2.828, 7.191, 16.377], [2.818, 5.676, 6.018], [5.484, 4.293, 8.502], [3.138, 3.212, 10.481], [4.62, 2.615, 6.245], [8.17, 0.663, 5.575], [8.886, 5.684, 7.04], [4.243, 9.87, 9.918], [0.98, 7.068, 13.178], [4.399, 0.99, 9.938], [1.88, 10.378, 6.49], [9.09, 8.0, 12.517], [0.466, 4.52, 10.443], [1.049, 5.945, 9.883], [4.791, 5.529, 7.707], [2.926, 3.254, 14.632], [6.482, 1.586, 13.82], [1.972, 9.331, 7.723], [1.638, 6.504, 6.769], [6.868, 2.271, 10.267], [0.787, 9.271, 11.677], [6.809, 3.746, 10.874], [9.27, 1.555, 6.44], [6.573, 7.714, 5.698], [2.48, 6.021, 10.598], [0.367, 1.914, 6.163], [4.869, 4.063, 5.512], [6.981, 1.358, 16.35], [4.868, 2.918, 7.846], [9.285, 6.987, 6.158], [3.149, 9.836, 8.715], [6.158, 3.976, 15.051], [9.59, 3.572, 8.485], [6.321, 9.27, 5.225], [6.537, 0.533, 15.056], [9.541, 9.507, 8.066], [7.286, 10.026, 11.82], [3.066, 2.214, 5.925], [2.321, 2.036, 15.541], [0.346, 6.641, 5.767], [5.047, 4.538, 19.609], [8.264, 4.476, 19.735], [8.704, 2.846, 18.58], [3.173, 0.756, 22.343], [6.584, 3.254, 19.935], [8.423, 9.847, 21.864], [4.811, 9.85, 19.656], [6.672, 7.442, 23.878], [10.184, 1.411, 18.194], [5.192, 10.19, 15.253], [8.282, 5.737, 18.112], [6.748, 1.85, 18.297], [10.173, 6.003, 22.354], [3.169, 4.629, 23.828], [8.426, 3.338, 23.451], [8.383, 0.256, 18.132], [4.924, 8.59, 23.448], [6.668, 8.048, 16.819], [1.424, 7.119, 22.062], [4.922, 1.874, 22.058], [4.924, 7.121, 22.06], [3.171, 9.88, 23.811], [10.401, 7.415, 16.296], [8.224, 9.661, 19.788], [0.907, 8.077, 18.98], [8.77, 8.174, 18.521], [10.136, 0.271, 20.11], [0.216, 9.41, 14.662], [10.172, 7.441, 23.877], [3.173, 6.002, 22.354], [1.507, 0.351, 18.169], [10.21, 6.691, 18.147], [5.513, 3.53, 17.683], [0.967, 2.854, 18.69], [6.672, 6.006, 22.352], [1.616, 4.404, 19.743], [10.177, 2.189, 23.871], [3.512, 4.216, 15.854], [8.423, 8.593, 23.449], [4.969, 0.897, 18.302], [8.428, 4.598, 21.872], [1.427, 1.873, 22.052], [1.419, 9.845, 21.864], [6.712, 5.816, 20.2], [6.675, 9.885, 23.82], [6.491, 8.506, 19.625], [4.928, 9.846, 21.865], [10.178, 4.631, 23.829], [1.606, 9.758, 19.82], [3.173, 2.186, 23.878], [6.717, 0.528, 20.162], [6.083, 7.691, 13.088], [4.919, 4.595, 21.872], [4.922, 3.338, 23.453], [10.306, 0.819, 16.285], [6.674, 4.632, 23.822], [4.516, 8.474, 15.985], [2.963, 4.592, 11.873], [1.541, 7.839, 14.973], [3.238, 8.607, 20.145], [8.422, 7.122, 22.06], [10.175, 0.754, 22.345], [6.673, 2.192, 23.874], [1.423, 8.589, 23.449], [6.673, 0.756, 22.346], [3.176, 7.439, 23.88], [10.172, 9.883, 23.82], [8.424, 1.873, 22.058], [10.134, 5.434, 20.118], [3.388, 3.392, 19.417], [1.426, 3.338, 23.45], [1.423, 4.594, 21.869], [5.15, 4.816, 16.296], [1.408, 0.318, 15.031], [3.174, 0.625, 20.226], [3.062, 1.884, 17.908], [4.348, 5.656, 12.762], [7.684, 9.868, 14.617], [8.232, 0.78, 10.415], [1.404, 5.561, 18.166], [5.2, 6.509, 15.238], [9.11, 9.387, 16.255], [4.213, 2.893, 13.65], [7.532, 8.801, 12.991], [2.512, 9.627, 15.734], [4.319, 8.872, 17.911], [6.906, 7.178, 18.312], [8.284, 4.44, 10.676], [3.242, 5.724, 20.24], [6.426, 3.784, 12.437], [3.024, 7.143, 18.533], [5.184, 6.015, 18.043], [1.986, 3.995, 13.547], [2.082, 0.357, 13.298]]}, "structure_after_r2SCAN": {"cell_angstrom": [10.5, 10.5, 29.0], "elements": "O O Si O O O O O O Si Si O Si Si Si O O O Si O O O Si O O O Si Si O O Si O O O Si O Si O O Si O O O O O Si O Si O Si Si O O Si Si Si O O O O O Si O O O O Si Si O O O O Hf Hf O Hf O O Hf O Hf O O Hf Hf O Hf O Hf O O O O O O Hf O O O O O Hf O Hf O O Hf Hf O O Hf O O O O O O O O O Hf O O O O Hf O O Hf Hf Hf O O Hf O Hf Hf O O O O O Hf O Ti Ti O Sm O O Sm O O Sm O Ti O O Ti O O O Sm O O O", "tags": "1000010001111101010001000001111010010001110111011001110010010001001010101112121211112221212222111111221111212121222121221211221211112222222211221111111111111111111111", "positions_angstrom": [[5.566, 4.383, 10.111], [2.27, 1.735, 8.31], [4.449, 5.534, 6.112], [8.019, 7.15, 5.12], [8.524, 3.012, 6.344], [0.209, 7.044, 10.482], [5.318, 6.712, 5.371], [0.569, 9.319, 8.56], [6.514, 10.289, 7.61], [2.868, 1.712, 9.856], [5.088, 6.39, 13.543], [5.628, 8.987, 9.549], [2.178, 10.1, 11.802], [0.403, 7.524, 12.034], [6.81, 8.898, 8.427], [9.842, 2.231, 10.832], [5.598, 1.404, 5.747], [8.32, 9.116, 9.09], [6.651, 0.181, 6.012], [6.735, 7.722, 7.317], [9.37, 0.597, 7.763], [3.928, 7.506, 13.819], [8.494, 4.187, 7.457], [1.124, 5.967, 8.235], [9.398, 8.479, 6.81], [2.342, 7.92, 7.088], [1.857, 1.486, 6.722], [9.671, 3.649, 10.141], [1.852, 0.752, 10.708], [3.569, 9.365, 11.282], [6.191, 2.641, 13.664], [7.057, 4.287, 8.157], [3.233, 6.799, 16.211], [2.818, 5.676, 6.018], [5.484, 4.293, 8.502], [2.992, 3.122, 10.612], [4.62, 2.615, 6.245], [8.17, 0.663, 5.575], [8.886, 5.684, 7.04], [4.263, 9.862, 9.898], [1.391, 6.552, 12.933], [4.364, 0.988, 9.968], [1.88, 10.378, 6.49], [9.435, 7.514, 12.715], [0.518, 4.524, 10.461], [1.159, 5.908, 9.841], [4.791, 5.529, 7.707], [3.327, 2.832, 14.656], [6.981, 1.212, 13.612], [1.972, 9.331, 7.723], [1.638, 6.504, 6.769], [6.991, 2.148, 10.162], [0.959, 9.037, 11.82], [6.863, 3.615, 10.802], [9.27, 1.555, 6.44], [6.573, 7.714, 5.698], [2.62, 5.951, 10.47], [0.367, 1.914, 6.163], [4.869, 4.063, 5.512], [7.533, 0.9, 16.165], [4.868, 2.918, 7.846], [9.285, 6.987, 6.158], [3.149, 9.836, 8.715], [6.638, 3.532, 14.951], [9.59, 3.572, 8.485], [6.321, 9.27, 5.225], [7.027, 0.135, 14.859], [9.541, 9.507, 8.066], [7.54, 9.448, 11.741], [3.066, 2.214, 5.925], [2.729, 1.612, 15.564], [0.346, 6.641, 5.767], [5.661, 3.988, 19.498], [8.886, 3.935, 19.616], [9.304, 2.305, 18.455], [3.796, 0.198, 22.214], [7.194, 2.709, 19.784], [9.045, 9.289, 21.735], [5.446, 9.306, 19.514], [7.294, 6.884, 23.749], [10.758, 0.869, 18.098], [5.658, 9.822, 15.054], [8.914, 5.17, 17.985], [7.354, 1.331, 18.149], [10.795, 5.445, 22.225], [3.791, 4.071, 23.699], [9.049, 2.781, 23.322], [8.929, -0.282, 18.012], [5.547, 8.032, 23.32], [7.534, 7.44, 16.631], [2.047, 6.561, 21.933], [5.544, 1.316, 21.929], [5.546, 6.564, 21.931], [3.793, 9.322, 23.682], [10.918, 6.852, 16.158], [8.819, 9.12, 19.678], [1.522, 7.514, 18.867], [9.407, 7.601, 18.491], [10.732, -0.278, 19.98], [0.693, 8.928, 14.559], [10.794, 6.884, 23.748], [3.796, 5.444, 22.226], [2.046, -0.239, 17.993], [10.838, 6.132, 18.021], [6.04, 2.99, 17.559], [1.548, 2.267, 18.679], [7.295, 5.448, 22.222], [2.218, 3.855, 19.637], [10.799, 1.631, 23.742], [4.009, 3.776, 15.856], [9.046, 8.035, 23.32], [5.635, 0.323, 18.168], [9.05, 4.04, 21.742], [2.05, 1.315, 21.923], [2.041, 9.287, 21.735], [7.341, 5.26, 20.081], [7.298, 9.327, 23.692], [7.095, 7.973, 19.453], [5.551, 9.288, 21.736], [10.8, 4.073, 23.7], [2.201, 9.216, 19.677], [3.796, 1.628, 23.749], [7.325, -0.013, 20.062], [6.396, 7.076, 12.878], [5.541, 4.037, 21.743], [5.545, 2.78, 23.324], [10.77, 0.376, 16.158], [7.296, 4.074, 23.694], [4.816, 8.15, 15.748], [2.766, 4.572, 11.934], [1.957, 7.38, 14.815], [3.868, 8.094, 19.978], [9.044, 6.564, 21.931], [10.797, 0.196, 22.216], [7.295, 1.634, 23.745], [2.046, 8.031, 23.32], [7.295, 0.198, 22.217], [3.798, 6.881, 23.751], [10.795, 9.325, 23.69], [9.047, 1.315, 21.929], [10.75, 4.899, 20.001], [3.996, 2.863, 19.353], [2.048, 2.78, 23.321], [2.046, 4.036, 21.74], [5.673, 4.352, 16.224], [1.778, -0.069, 15.017], [3.776, 0.085, 20.062], [3.683, 1.353, 17.787], [4.449, 5.177, 12.712], [8.099, 9.43, 14.43], [8.384, 0.668, 10.647], [1.991, 4.962, 18.022], [5.558, 6.097, 15.122], [9.497, 8.785, 16.149], [4.604, 2.326, 13.761], [7.796, 8.259, 12.925], [3.005, 9.208, 15.544], [5.014, 8.345, 17.688], [7.571, 6.629, 18.156], [8.297, 4.408, 10.632], [3.856, 5.17, 20.134], [6.597, 3.496, 12.38], [3.672, 6.581, 18.371], [5.833, 5.478, 17.915], [2.313, 3.631, 13.699], [2.247, 0.264, 13.266]]}, "notes_on_the_results": {"known_limit": "Where our DFT code holds a lanthanide's 4f shell in the core, it uses pslibrary's PAW files with an added f projector. That projector was set by agreement with VASP, so a repeat in VASP isn't wholly independent. "}, "run_times": ["melt and quench of 2 cells with the learned potential PET-MAD, 64 runs (166 atoms): 2,433 to 7,972 s each on 4 vCPUs (AMD EPYC, Intel Xeon).", "r²SCAN relaxation in our DFT code, 128 runs (166 atoms): 126 to 1,040 s each on 16 vCPUs (AMD EPYC, Intel Xeon).", "HSE06 single point in our DFT code, 4 runs (166 atoms): 474 to 921 s each on 16 vCPUs (AMD EPYC)."]}